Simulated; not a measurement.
{"formula": "NiNp3O10", "space_group": "P-1", "property": "altermagnetism and spin splitting", "method": {"name": "r²SCAN+U (U = 2.4 eV on Ni and 1 eV on Np)", "program": "dft", "known_error": "Its classing of a given order agreed with a second analysis for all 137 antiferromagnets in our tests, so it is as sure as the calculated order and structure."}, "notes": ["The values leave out spin–orbit coupling.", "The remaining notes are on the crystal's structure and ground state.", "The moments on neptunium are the spins alone, without the orbital moment, which opposes the spin and is usually as large or larger. The real moments on neptunium, and their order, may be quite different, or they may vanish.", "In our tests on oxides, the gap in r²SCAN with a U missed measured ones by 0.5 eV on average, and was about as often too wide as too narrow.", "With spin–orbit coupling a gap in r²SCAN+U is usually too narrow, so it needn't be nearer the real one than the gap without.", "r²SCAN+U can choose the wrong magnetic order, or give one to a crystal that really has none."], "values": {"is_altermagnet": false, "largest_spin_moment_within_a_sphere_μB": 1.66}, "structure": {"cell": {"a": 5.477, "b": 5.518, "c": 7.52, "alpha": 71.12, "beta": 70.31, "gamma": 73.02}, "sites": [["Ni", "1a", 0, 0, 0], ["Np", "1b", 0, 0, 0.5], ["Np", "2i", 0.4758, 0.5468, 0.2281], ["O", "2i", 0.0804, 0.9215, 0.255], ["O", "2i", 0.2301, 0.3355, 0.3469], ["O", "2i", 0.2854, 0.243, 0.8748], ["O", "2i", 0.3088, 0.6945, 0.9617], ["O", "2i", 0.3211, 0.7174, 0.5283]], "relaxed_in": "r²SCAN+U (U = 2.4 eV on Ni and 1 eV on Np)", "starting_structure": "a guess, made by putting other elements into another crystal's structure, and relaxing or resizing it with learned potentials"}, "ground_state": {"method": "r²SCAN+U", "program": "dft", "energy_above_hull_meV_per_atom": 0, "magnetic_order": "antiferromagnetic"}, "notes_on_the_results": {"notes": ["In the calculated order, spins are opposed in all of the Ni–Np2 pairs at 3.52 Å and in all of the Np2–Np2 pairs at 3.54 Å. An element's sites are numbered as they come in the structure. The real crystal's pattern can be another.", "It isn't an altermagnet, since a translation takes one spin's atoms to the other's, which makes the two spins' bands the same at every k-point. None of the orders that were searched is one."]}}